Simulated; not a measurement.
{"formula": "CoAs2", "space_group": "P2_1/c", "property": "effective masses", "method": {"name": "r²SCAN without spin–orbit coupling or phonons, as the bare bands' conductivity masses, averaged over each edge's carriers at 300 K", "program": "The DFT code and BoltzTraP2 26.3.1", "known_error": "We have no test on the edges of a gap that may lie between d levels, whose masses depend strongly on the functional."}, "notes": ["A carrier's mass is the harmonic mean over directions.", "The distance to the next band is the least at one k-point, among the states within 0.1 eV of the edge.", "Coordinates of k are in the reciprocal axes of the conventional cell."], "caution": "The crystal's structure or ground state is in some doubt; see the notes after the results.", "values": {"electron_mass_mₑ": 0.89, "electron_masses_by_direction_mₑ": {"along c": 0.57, "normal to the bc plane": 0.9, "along b": 2.0}, "electron_density_of_states_mass_mₑ": 1.9, "effective_density_of_conduction_states_at_300_K_per_cm3": 6.4e+19, "conduction_bottom_at": "zone-boundary point k = (0.5, 0, 0)", "distance_to_the_next_conduction_band_eV": 0.0, "hole_mass_mₑ": 0.56, "hole_masses_by_direction_mₑ": {"at 9° from the normal to the ab plane": 0.36, "along b": 0.61, "at 9° from a": 1.0}, "hole_density_of_states_mass_mₑ": 0.99, "effective_density_of_valence_states_at_300_K_per_cm3": 2.5e+19, "valence_top_at": "near k = (0.21, 0, 0.31)", "distance_to_the_next_valence_band_eV": 0.43}, "structure": {"cell": {"a": 5.886, "b": 5.848, "c": 5.937, "beta": 115.78}, "sites": [["Co", "4e", 0.2286, 0.0012, 0.2157], ["As", "4e", 0.1571, 0.1344, 0.8259], ["As", "4e", 0.346, 0.6324, 0.1335]], "relaxed_in": "r²SCAN", "starting_structure": "a measured one from the Crystallography Open Database"}, "ground_state": {"method": "r²SCAN", "program": "dft", "energy_above_hull_meV_per_atom": 0, "magnetic_order": "none"}, "notes_on_the_results": {"notes": ["The remaining notes are on the crystal's structure and ground state.", "In r²SCAN, a gap as narrow as this crystal's is often half the real one, or less."]}, "run_times": {"this_property": ["r²SCAN single point with band energies, 5 runs (12 atoms, 120 k-points): from 10 s (bands at 92 k-points) to 32 s (bands at 320 k-points) on 16 vCPUs, summing to 98 s.", "r²SCAN single point with band energies (12 atoms, 120 k-points, bands at 1 k-point): 29 s on 4 vCPUs (Intel Xeon).", "BoltzTraP2, band interpolation and Boltzmann transport (12 atoms, 4 bands, 602 irreducible k-points): 7 s on 4 vCPUs (AMD EPYC).", "Together these used 29 vCPU-minutes."]}}